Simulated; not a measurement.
{"formula": "Ba3CaGe2", "space_group": "Ibam", "property": "Seebeck coefficient against doping and temperature", "of": {"carriers": "electrons"}, "method": {"name": "Boltzmann equation at a constant relaxation time, on HSE06's bands with spin–orbit coupling, as our own script fitted them to its levels and r²SCAN's", "program": "The DFT code and BoltzTraP2 26.3.1", "known_error": "In our tests on 16 doped crystals with gaps under 1 eV in r²SCAN, it missed 66 measured coefficients by 20 μV/K in the median, and nine in ten by under 70. Our checks add no k-points between the lines that a note describes, so a value can occasionally be off by several times what they show, above all where many bands cross near an edge, as in a supercell."}, "notes": ["The undoped values hang on the gap, and the coefficient above all on the assumption that electrons and holes have the same relaxation time. At 300 K they hold only for a perfect crystal, since a real one's defects can outnumber so few carriers.", "Each mass is that of one parabolic band with as many electrons and the same conductivity or Seebeck coefficient. Those are of the electrons alone, and count the undoped crystal's own among them.", "The values without an axis are for grains of all orientations side by side.", "While one sign of carrier conducts, the coefficient depends on how the relaxation time changes with energy, and not on its length. The second set of values has scattering in proportion to the density of states, which in doped crystals missed measurements by more, nearly always falling short, and sometimes had the wrong sign.", "Doping only moves the Fermi level in the static crystal's bands, which is crude at 10²¹ per cm³. Phonon drag and polarons are left out, and whether the crystal can be so doped or so heated isn't calculated."], "caution": "Some of these results are doubtful; see the notes after them.", "structure": {"cell": {"a": 7.748, "b": 16.053, "c": 7.319}, "sites": [["Ba", "4a", 0, 0, 0.25], ["Ba", "8j", 0.2017, 0.3126, 0], ["Ca", "4b", 0.5, 0, 0.25], ["Ge", "8j", 0.2223, 0.6128, 0]], "relaxed_in": "r²SCAN", "starting_structure": "a calculated one from the Alexandria database"}, "values": {"net_doping_per_cm3": [1e+18, 1e+19, 1e+20, 1e+21], "seebeck_coefficient_microvolt_per_K": {"300 K": [-333, -156, -46, null], "600 K": [-260, -240, -98, -74], "900 K": [-96, -216, -155, -96]}, "seebeck_coefficient_with_scattering_by_density_of_states_microvolt_per_K": {"300 K": [-273, -104, -7, null], "600 K": [-281, -175, -26, 23], "900 K": [-182, -187, -58, 32]}, "seebeck_coefficient_by_axis_microvolt_per_K": {"a": {"300 K": [-337, -159, -47, null], "600 K": [-260, -244, -99, -56], "900 K": [-86, -212, -152, -76]}, "b": {"300 K": [-336, -160, -46, null], "600 K": [-183, -242, -100, -150], "900 K": [-9, -188, -188, -171]}, "c": {"300 K": [-329, -151, -46, null], "600 K": [-276, -236, -96, -67], "900 K": [-131, -226, -150, -88]}}, "conductivity_over_relaxation_time_1e18_per_ohm_m_s": {"300 K": [0.11, 1.1, 7.4, null], "600 K": [0.16, 0.9, 6.7, 31], "900 K": [0.65, 0.98, 5.7, 29]}, "conductivity_over_relaxation_time_by_axis_1e18_per_ohm_m_s": {"a": {"300 K": [0.15, 1.4, 11, null], "600 K": [0.22, 1.3, 9.7, 42], "900 K": [0.94, 1.4, 8.2, 38]}, "b": {"300 K": [0.027, 0.26, 2.0, null], "600 K": [0.044, 0.23, 1.7, 13], "900 K": [0.21, 0.28, 1.6, 14]}, "c": {"300 K": [0.16, 1.4, 9.6, null], "600 K": [0.21, 1.2, 8.7, 38], "900 K": [0.81, 1.3, 7.4, 35]}}, "undoped_seebeck_coefficient_microvolt_per_K": {"300 K": -194, "600 K": -109, "900 K": -72}, "undoped_seebeck_coefficient_with_scattering_by_density_of_states_microvolt_per_K": {"300 K": -379, "600 K": -239, "900 K": -176}, "undoped_seebeck_coefficient_by_axis_microvolt_per_K": {"a": {"300 K": -224, "600 K": -104, "900 K": -60}, "b": {"300 K": -28, "600 K": 22, "900 K": 20}, "c": {"300 K": -200, "600 K": -146, "900 K": -110}}, "undoped_conductivity_over_relaxation_time_1e18_per_ohm_m_s": {"300 K": 0.0017, "600 K": 0.12, "900 K": 0.63}, "undoped_conductivity_over_relaxation_time_by_axis_1e18_per_ohm_m_s": {"a": {"300 K": 0.0022, "600 K": 0.17, "900 K": 0.92}, "b": {"300 K": 0.00049, "600 K": 0.037, "900 K": 0.21}, "c": {"300 K": 0.0024, "600 K": 0.15, "900 K": 0.78}}, "undoped_carriers_of_each_sign_per_cm3": {"300 K": 9600000000000000.0, "600 K": 8.3e+17, "900 K": 5.6e+18}, "fermi_level_above_the_conduction_band_bottom_eV": {"300 K": [-0.03, 0.04, 0.21, null], "600 K": [-0.11, 0.0, 0.19, 0.49], "900 K": [-0.12, -0.06, 0.14, 0.45]}, "conductivity_mass_in_electron_masses": {"300 K": [0.25, 0.27, 0.38, null], "600 K": [0.3, 0.31, 0.42, 0.9], "900 K": [0.39, 0.39, 0.49, 0.98]}, "seebeck_mass_in_electron_masses": {"300 K": [0.29, 0.3, 0.34, null], "600 K": [0.32, 0.32, 0.38, 1.3], "900 K": [0.38, 0.38, 0.46, 1.1]}, "highest_power_factor_over_relaxation_time_1e10_W_per_m_K2_s": {"300 K": 6.8, "600 K": 17, "900 K": 26}, "doping_at_that_power_factor_per_cm3": {"300 K": 9e+20, "600 K": 1e+21, "900 K": 1e+21}, "seebeck_coefficient_at_that_power_factor_microvolt_per_K": {"300 K": -47, "600 K": -74, "900 K": -96}, "with_a_coefficient_of_at_least_100_microvolt_per_K": {"highest_power_factor_over_relaxation_time_1e10_W_per_m_K2_s": {"300 K": 2.6, "600 K": 6.7, "900 K": 25}, "doping_at_that_power_factor_per_cm3": {"300 K": 1e+19, "600 K": 4e+19, "900 K": 8e+20}, "seebeck_coefficient_at_that_power_factor_microvolt_per_K": {"300 K": -136, "600 K": -138, "900 K": -100}}, "gap_of_these_bands_eV": 0.33}, "ground_state": {"method": "r²SCAN", "program": "dft", "energy_above_hull_meV_per_atom": 43, "magnetic_order": "none"}, "notes_on_the_results": {"notes": ["The bands are r²SCAN's, corrected by a fit to HSE06's own levels at 34 k-points. Near the edges the fit misses a point that is left out of it by about 7 meV, on average.", "The bands have a gap of 0.33 eV, against a gap of 0.16 eV in r²SCAN with spin–orbit coupling. HSE06 was made self-consistent on a thin k-mesh, which can widen a narrow gap by about 0.05 eV.", "Within 0.3 eV of their bottom, the conduction bands have minima at Γ (one valley) and at Γ (one valley, 0.30 eV higher).", "The sums count the calculated bands' states within 1.2 eV of the band edges, with BoltzTraP2's limit on the Fermi function's argument (fd._FD_XMAX) set to 60. For the second set, our script finds the mean squared velocity at each energy in bins of 0.005 meV, on up to eight randomly shifted k-meshes.", "BoltzTraP2 interpolated the bands from 287 k-points that symmetry leaves distinct, and misses further points near the edges by about 1 meV. The crystal's lattice planes lie up to 8.0 Å apart, so each k-point near a band edge was put on a line of 16 across the zone, at right angles to those planes. As a check, the sums were repeated with lines of half as many, and with a Fourier series that is smoother from one line to the next, each time with other random shifts. That changes the given tables of Seebeck coefficients and conductivities by 2% or less, with a coefficient's size taken as at least 86 μV/K and at most 500.", "The undoped crystal's own electrons and holes change the coefficient by 10 μV/K or more up to 10¹⁸ per cm³ at 600 K and up to 10¹⁹ at 900 K, and the second set's often at heavier doping and lower temperature too. Those values hang on the gap, and on giving electrons and holes the same relaxation time.", "A null Seebeck coefficient at one doping is where the Fermi level would lie over 0.5 eV beyond the gap, which wasn't calculated.", "The highest power factor is sought among the dopings of 10¹⁷ to 10²¹ per cm³ that give the coefficient the carriers' own sign, and leave the Fermi level within 0.5 eV of the gap. At 300, 600 and 900 K it is still rising at one of those limits. At 300, 600 and 900 K its coefficient is under 100 μV/K in size, so the carriers' own conduction of heat would leave a poor thermoelectric.", "The remaining notes are on the crystal's structure and ground state.", "In r²SCAN, a gap as narrow as this crystal's is often half the real one, or less."]}, "run_times": {"this_property": ["r²SCAN+SOC single point with band energies, 5 runs (12 atoms, 48 k-points): from 18 s (bands at 14 k-points) to 45 s (bands at 49 k-points) on 16 vCPUs (AMD EPYC), summing to 2.4 min.", "Gaussian-process model of a hybrid's correction to the bands, 3 runs: 1 to 2 s each on 4 vCPUs (Intel Xeon), summing to 4 s.", "HSE06+SOC single point with band energies, 2 runs (12 atoms, 9 k-points, light settings): 74 s (bands at 12 k-points) and 96 s (bands at 18 k-points) on 32 vCPUs (AMD EPYC).", "r²SCAN+SOC single point with band energies, 2 runs (12 atoms, 48 k-points): 71 s (bands at 91 k-points) and 2.8 min (bands at 92 k-points) on 16 vCPUs (Intel Xeon).", "BoltzTraP2, band interpolation and Boltzmann transport, 3 runs (12 atoms, 15 bands): from 18 s (287 irreducible k-points) to 25 s (240 irreducible k-points) on 4 vCPUs (AMD EPYC), summing to 64 s.", "BoltzTraP2, band interpolation and search for valleys (12 atoms, 15 bands, 110 irreducible k-points): 5 s on 4 vCPUs (AMD EPYC).", "Together these used 3.3 vCPU-hours."]}}